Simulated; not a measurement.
{"formula": "Lu2MoO6", "space_group": "I4_1/acd", "property": "relaxed structure and formation energy", "method": {"name": "r²SCAN", "program": "dft", "known_error": "On oxides and halides in our tests, it missed measured formation enthalpies by 0.07 eV per atom and volumes by 1% on average. Its competing phases and elements may have used any of our builds. Put on one zero, their energies agreed within 0.13 meV per atom in nine of ten, but about one magnetic run in fifty ended in another state."}, "notes": ["A learned potential took the relaxation's first steps, and DFT finished it. No distortion of lower symmetry was looked for, except any that an order of spins or orbitals brings, so the crystal may be unstable against one.", "The hull is built from a list of measured and predicted phases of these elements, in the same method. Most of those were relaxed by a learned potential and then loosely by DFT, which in a few left the potential's cell as it was.", "In our tests the cohesive energies of 22 transition metals missed by 0.4 eV per atom on average, and a compound carries its elements' errors in proportion.", "A label such as O1 counts that element's sites, in the structure's order.", "The formation energy is relative to hcp Lu (ferromagnetic in r²SCAN, unlike the real metal; the moments lower that metal by about 25 meV per Lu atom), bcc Mo and O₂ molecules.", "The gap in r²SCAN is typically 20 to 30% too narrow, by our tests."], "values": {"formation_energy_eV_per_atom": -3.14, "energy_above_hull_meV_per_atom": 23, "cohesive_energy_eV_per_atom": 6.62, "band_gap_eV": 2.42, "gap_is_direct": false, "least_direct_gap_eV": 2.51, "density_g_per_cm3": 8.16, "volume_Å3_per_atom": 12.25, "magnetic_order": "none", "dimensions_of_bonding": 3, "is_polar": false, "nearest_neighbours_Å": {"Mo–O": 1.79, "Lu–O": 2.17}, "neighbours": {"Lu": "8 O at 2.17 to 2.55 Å", "Mo": "4 O at 1.79 Å [MoO₄ tetrahedron, angles 99 to 115°]", "O1": "4 Lu (2 at 2.17 and 2 at 2.23 Å)", "O2": "1 Mo at 1.79 Å and 2 Lu at 2.48 and 2.55 Å"}, "shortest_distances_of_other_pairs_Å": {"Lu–Lu": 3.48, "Mo–Mo": 3.8, "Lu–Mo": 3.82}, "lowest_mixture_of_other_formulas": [{"formula": "Lu2Mo3O12", "space_group": "Pbcn", "share_of_atoms": 0.63, "formation_energy_eV_per_atom": -2.704, "structure_is_from": "the Materials Project"}, {"formula": "Lu2O3", "space_group": "Ia-3", "share_of_atoms": 0.37, "formation_energy_eV_per_atom": -3.86, "structure_is_from": "the Materials Project"}], "energy_above_that_mixture_meV_per_atom": -8}, "structure": {"origin_choice": 2, "cell": {"a": 5.372, "c": 30.573}, "sites": [["Lu", "16d", 0, 0.25, 0.0361], ["Mo", "8a", 0, 0.25, 0.375], ["O", "16e", 0.2412, 0, 0.25], ["O", "32g", 0.1736, 0.0654, 0.8371]], "relaxed_in": "r²SCAN", "before_relaxation": {"source": "a guess, made by putting other elements into another crystal's structure, and relaxing or resizing it with learned potentials", "space_group": "I4_1/acd", "origin_choice": 2, "cell": {"a": 5.361, "c": 30.419}, "sites": [["Lu", "16d", 0, 0.25, 0.0363], ["Mo", "8a", 0, 0.25, 0.375], ["O", "16e", 0.2408, 0, 0.25], ["O", "32g", 0.1733, 0.0648, 0.8368]]}}, "notes_on_the_results": {"notes": ["Through its 8 O, Lu shares edges with 8 Lu, and corners with 4 Mo. Through its 4 O, Mo shares corners with 8 Lu.", "The crystal lies 23 meV per atom above another structure of this formula, one from the Materials Project in space group C2/c. That structure has a formation energy of −3.163 eV per atom and 12.2 Å³ per atom, and is listed with 36 atoms in its primitive cell. On its own mesh of k-points, that structure's gap is 2.1 eV in r²SCAN.", "The relaxed crystal is itself among the listed phases, one built by analogy with a form of Nd₂MoO₆.", "No moments survive from a start with parallel spins.", "The band gap is indirect, from the zone-boundary point k = (0.5, 0, 0.5) to the zone-boundary point k = (0, 0, 1). The least direct gap lies at a point near k = (0, 0, 0.67). Here k is in the reciprocal axes of the conventional cell."]}, "run_times": {"relaxation_and_ground_state": ["The learned potential PET-MAD, first guess at the structure, which DFT may not use (36 atoms): 20 s on 4 vCPUs (AMD EPYC).", "r²SCAN single point (36 atoms, 25 k-points, spin-polarised): 28 s on 4 vCPUs (AMD EPYC).", "r²SCAN single point (36 atoms, 100 k-points): 14 s on 16 vCPUs (AMD EPYC).", "r²SCAN relaxation (36 atoms, 25 k-points, 6 steps): 12 s on 16 vCPUs (AMD EPYC).", "r²SCAN single point with band energies, 2 runs (36 atoms, 25 k-points): 16 s (bands at 30 k-points) and 17 s (bands at 27 k-points) on 16 vCPUs (AMD EPYC).", "r²SCAN single point with band energies, 4 runs (36 atoms, 25 k-points): from 15 s (bands at 4 k-points) to 23 s (bands at 6 k-points) on 4 vCPUs (AMD EPYC), summing to 70 s.", "Together these used 24 vCPU-minutes."]}}